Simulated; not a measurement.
{"formula": "EuZn2As2", "space_group": "P-3m1", "property": "phonon spectrum", "method": {"name": "harmonic phonons by finite displacements in r²SCAN", "program": "The DFT code for the forces and phonopy 4.13 for the interpolation, with our own scripts for the force constants and sums", "known_error": "In our tests on crystals that r²SCAN makes magnetic metals, the highest optical frequency at Γ, without any longitudinal shift, was typically 4% from the measured one and at worst 19% (12 crystals), but it gave a stable ferromagnet (hcp Co) a large imaginary mode in two programs."}, "notes": ["The force constants are from frozen waves at 8 distinct wavevectors, on a superlattice that is at least 14 Å across.", "The electrons are smeared by 0.15 eV, which weakens any anomaly that comes from the Fermi surface.", "The sums over the modes are given whether or not the crystal survives to each temperature, and leave out anharmonicity, thermal expansion, the electrons' part and the spins' part.", "The k-points can move a metal's low modes far: in our tests a denser mesh raised one by half in one metal, and made a large imaginary one real in another.", "An instability that the Fermi surface causes between the calculated wavevectors could be missed, as could a weak one to a uniform strain.", "The Debye temperature is that of a Debye spectrum with the same mean frequency, and can lie far from the usual one, which rests on the sound waves.", "The dispersion's lines are in the reciprocal axes of the conventional cell, and run from Γ up to the wave that doubles the primitive cell. A point with * is interpolated, which is least sure for the lowest branches, and can make a real mode imaginary.", "The remaining notes are on the crystal's structure and ground state.", "r²SCAN can make the volume of a compound of divalent Eu 5% too small.", "r²SCAN can choose the wrong magnetic order in a metal."], "caution": "Some of these results are doubtful; see the notes after them.", "values": {"has_imaginary_modes": false, "highest_frequency_cm-1": 211, "optical_frequencies_at_gamma_cm-1": [70, 70, 93, 93, 122, 123, 167, 186, 186, 188, 197, 197], "frequencies_at_zone_boundary_cm-1": {"A": [35, 35, 63, 63, 84, 92, 94, 94, 123, 188, 188, 188, 194, 196, 196], "L": [62, 62, 83, 90, 93, 105, 105, 135, 136, 182, 187, 190, 191, 196, 197], "M": [73, 75, 80, 84, 89, 98, 111, 126, 146, 182, 187, 190, 194, 194, 196]}, "dispersion_cm-1": {"(ζ, 0, 0)": {"ζ = 0": [0, 0, 0, 70, 70, 93, 93, 122, 123, 167, 186, 186, 187, 197, 197], "ζ = 1/8*": [26, 29, 50, 74, 82, 93, 95, 121, 121, 163, 186, 187, 196, 197, 201], "ζ = 1/4": [50, 50, 83, 86, 93, 95, 100, 118, 121, 164, 184, 187, 196, 205, 210], "ζ = 3/8*": [64, 70, 82, 85, 94, 97, 111, 124, 133, 177, 182, 187, 196, 201, 206], "ζ = 1/2": [73, 75, 80, 84, 89, 98, 111, 126, 146, 182, 187, 190, 194, 194, 196]}, "(ζ, ζ, 0)": {"ζ = 0": [0, 0, 0, 70, 70, 93, 93, 122, 123, 167, 186, 186, 187, 197, 197], "ζ = 1/6*": [52, 66, 86, 87, 96, 99, 105, 117, 121, 166, 183, 189, 196, 204, 210], "ζ = 1/4": [68, 80, 85, 88, 100, 106, 110, 126, 133, 175, 179, 189, 191, 199, 209], "ζ = 1/3*": [74, 79, 79, 94, 104, 104, 110, 134, 134, 181, 181, 184, 184, 199, 211], "ζ = 1/2": [73, 75, 80, 84, 89, 98, 111, 126, 146, 182, 187, 190, 194, 194, 196]}, "(0, 0, ζ)": {"ζ = 0": [0, 0, 0, 70, 70, 93, 93, 122, 123, 167, 186, 186, 187, 197, 197], "ζ = 1/8*": [12, 12, 25, 69, 69, 93, 93, 121, 123, 167, 187, 187, 190, 197, 197], "ζ = 1/4*": [23, 23, 48, 67, 67, 94, 94, 116, 123, 172, 187, 187, 195, 196, 196], "ζ = 3/8*": [32, 32, 64, 64, 69, 94, 94, 104, 123, 181, 188, 188, 196, 196, 196], "ζ = 1/2": [35, 35, 63, 63, 84, 92, 94, 94, 123, 188, 188, 188, 194, 196, 196]}}, "density_of_states": {"bin_width_cm-1": 20, "percent_of_modes": [0, 1, 4, 14, 17, 14, 10, 1, 7, 23, 10]}, "mean_frequency_cm-1": 132, "mean_frequency_by_element_cm-1": {"Eu": 89, "Zn": 128, "As": 159}, "debye_temperature_of_the_mean_frequency_K": 254, "widest_gap_cm-1": 16, "branch_groups": [{"branches": 9, "range_cm-1": [0, 146], "kinetic_energy_percent": {"Zn": 46, "Eu": 32, "As": 22}}, {"branches": 6, "range_cm-1": [162, 211], "kinetic_energy_percent": {"As": 68, "Zn": 31}}], "zero_point_energy_meV_per_atom": 24.6, "vibrational_free_energy_meV_per_atom": {"50 K": 24, "100 K": 19, "200 K": -5, "298 K": -40, "600 K": -191, "1000 K": -451}, "vibrational_entropy_J_per_K_mol_atoms": {"50 K": 5.0, "100 K": 14.8, "200 K": 29.4, "298 K": 38.8, "600 K": 55.9, "1000 K": 68.5}, "isochoric_heat_capacity_J_per_K_mol_atoms": {"50 K": 9.8, "100 K": 18.3, "200 K": 22.9, "298 K": 24.0, "600 K": 24.7, "1000 K": 24.9}, "isochoric_specific_heat_at_298_K_J_per_g_K": 0.277, "mean_on_site_force_constant_N_per_m": {"Eu": 78, "Zn": 71, "As": 122}, "rms_displacement_along_one_axis_at_298_K_Å": {"Eu": 0.092, "Zn": 0.105, "As": 0.086}, "rms_displacement_along_one_axis_at_0_K_Å": {"Eu": 0.037, "Zn": 0.048, "As": 0.041}, "rms_displacement_by_axis_at_298_K_Å": {"Eu": {"c": 0.094, "perpendicular to c": 0.091}, "Zn": {"c": 0.108, "perpendicular to c": 0.104}, "As": {"c": 0.089, "perpendicular to c": 0.085}}}, "measured": ["Measured: heat capacity 124 J/(mol K), or 24.7 J/(K·mol of atoms) (single crystal, 300 K, relaxation calorimetry).", "Measured: heat capacity 124 J/(mol K) (single crystal, 300 K, relaxation calorimetry)."], "structure": {"cell": {"a": 4.205, "c": 7.07}, "sites": [["Eu", "1a", 0, 0, 0], ["Zn", "2d", "1/3", "2/3", 0.3673], ["As", "2d", "1/3", "2/3", 0.7334]], "relaxed_in": "r²SCAN", "starting_structure": "a calculated one from the Materials Project"}, "ground_state": {"method": "r²SCAN", "program": "dft", "energy_above_hull_meV_per_atom": 0, "magnetic_order": "ferromagnetic", "kind_of_order_is_decided_in_this_method": false}, "notes_on_the_results": {"notes": ["The zone's boundary is listed only where a wave doubles the cell. The softest mode there has 41% of its kinetic energy on Eu, 34% on As and 26% on Zn, and moves the atoms mostly perpendicular to c.", "It's calculated as a metal, without LO–TO splitting, so if the real crystal has a gap, the top of each band of modes may be too low.", "The forces are those of its calculated ferromagnetic order at 0 K.", "The remaining notes are on the crystal's structure and ground state.", "Learned potentials relaxed some other structures of this formula and put them higher, and DFT didn't calculate them, so one may still be lower.", "The magnetic order is undecided, since the lowest states are too close to rank with confidence.", "r²SCAN puts europium's filled 4f states too high, which often closes a gap, and then makes its magnetic order unreliable. In that functional the crystal's electrons nearly fill whole bands, so the real one may well be a semiconductor."]}, "run_times": {"this_property": ["r²SCAN single point, 41 runs (spin-polarised): from 25 s (5 atoms, 864 k-points) to 7.7 min (20 atoms, 216 k-points) on 16 vCPUs, summing to 2.3 h.", "phonopy, phonon spectrum and thermal properties from given force constants (5 atoms): 2 s on 4 vCPUs (Intel Xeon).", "phonopy, phonon density of states from given force constants (5 atoms): 1 s on 4 vCPUs (AMD EPYC).", "phonopy, phonon dispersion from given force constants (5 atoms): 2 s on 4 vCPUs (Intel Xeon).", "Together these used 36 vCPU-hours."]}}